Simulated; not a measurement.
{"formula": "Ba3Y3MgSe8", "space_group": "R-3m", "property": "electric field gradients and quadrupole couplings", "method": {"name": "r²SCAN+rVV10", "program": "dft", "known_error": "In our tests on 74 crystals, 83 quadrupole couplings of various elements lay typically 10% from the measured ones, and within 25% four times in five, though small ones can be far off."}, "notes": ["The gradients are for atoms at rest. Vzz is the tensor's principal value of largest size. A coupling is the size of eQVzz/h, for the isotope's tabulated quadrupole moment Q (Stone, IAEA, INDC(NDS)-0833, 2021). A site's number counts its element's sites in the structure's order."], "caution": "Some of these results are doubtful; see the notes after them.", "structure": {"cell": {"a": 8.344, "c": 22.294}, "sites": [["Ba", "9d", 0.5, 0, 0.5], ["Y", "9e", 0.5, 0, 0], ["Mg", "3a", 0, 0, 0], ["Se", "6c", 0, 0, 0.2618], ["Se", "18h", 0.1648, 0.8352, 0.0693]], "relaxed_in": "r²SCAN+rVV10", "starting_structure": "a calculated one from the Alexandria database"}, "values": {"sites": {"Ba": {"Vzz_1e21_V_per_m2": -8.34, "asymmetry": 0.52, "isotope": "137Ba", "quadrupole_coupling_size_MHz": 47.6, "highest_NQR_line_MHz": 24.9}, "Y": {"Vzz_1e21_V_per_m2": 2.52, "asymmetry": 0.65}, "Mg": {"Vzz_1e21_V_per_m2": 0.09, "asymmetry": 0.0, "Vzz_axis": "along c", "isotope": "25Mg", "quadrupole_coupling_size_MHz": 0.455, "highest_NQR_line_MHz": 0.136}, "Se1": {"Vzz_1e21_V_per_m2": 0.48, "asymmetry": 0.0}, "Se2": {"Vzz_1e21_V_per_m2": 1.23, "asymmetry": 0.82}}}, "ground_state": {"method": "r²SCAN+rVV10", "program": "dft", "energy_above_hull_meV_per_atom": 77, "magnetic_order": "none"}, "notes_on_the_results": {"notes": ["At Ba, Y, Se1 and Se2, a coarser mesh of k-points may change the gradient by up to a quarter, or by 0.04 × 10²¹ V/m² where it is small.", "Where the asymmetry is near 1, Vzz's sign and axis say little.", "The remaining notes are on the crystal's structure and ground state.", "The ground state's Fermi level lies about 0.6 eV above a gap of about 1.5 eV, with 1 electron between them for every 15 atoms."]}, "run_times": {"this_property": ["r²SCAN+rVV10 single point with electric field gradients, 2 runs (15 atoms): 21 s (6×6×6 k-mesh) and 33 s (448 k-points) on 16 vCPUs (Intel Xeon)."]}}